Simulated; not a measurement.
{"formula": "AgAlS0.208Se1.792", "space_group": "I-42d", "property": "random alloy", "of": {"alloy": "AgAl(S1-xSex)2", "x": 0.896}, "method": {"name": "r²SCAN on a special quasirandom cell of 96 atoms, at 0 K and without the entropy of mixing; the gap is HSE06's without spin–orbit coupling, self-consistent on one k-point, plus what a dense mesh adds in the end members, and with degenerate band edges averaged", "program": "The DFT code, and icet 4.0 for the arrangement", "known_error": "In our tests on 14 alloys of tetrahedral semiconductors, the gap (with spin–orbit coupling, where that was calculated) was on average 0.2 eV narrower than the measured one (mostly at low temperature); outside the nitrides the bowing was on average 0.1 eV off, and usually too small; and six alloys' interaction parameters lay on average 0.03 eV from those fitted to phase diagrams, usually above."}, "notes": ["The gap with spin–orbit coupling is HSE06's, less the 0.03 eV that the coupling takes from the end members' gaps in r²SCAN, in proportion.", "The distances are means over each shared site's 4 nearest atoms.", "The formation energy is relative to fcc Ag, fcc Al, trigonal Se and orthorhombic S₈."], "values": {"band_gap_eV": 2.37, "band_gap_with_spin_orbit_eV": 2.34, "gap_type": "direct", "valence_top_at": "Γ", "conduction_bottom_at": "Γ", "bowing_at_this_x_eV": 0.27, "end_members_gaps_in_this_structure_eV": {"AgAlS2": 3.16, "AgAlSe2": 2.31}, "mixing_energy_meV_per_atom": 2.0, "interaction_parameter_eV_per_shared_site": 0.042, "formation_energy_eV_per_atom": -0.757, "density_g_per_cm3": 4.85, "volume_Å3_per_atom": 24.23, "volume_above_vegards_law_percent": -0.1, "mean_nearest_neighbour_distances_Å": {"Ag–S": 2.56, "Ag–Se": 2.67, "Al–S": 2.28, "Al–Se": 2.39}}, "structure": {"cell": {"a": 5.973, "c": 10.867}, "sites": [["Ag", "4a", 0, 0, 0], ["Al", "4b", 0, 0, 0.5], [{"S": 0.104, "Se": 0.896}, "8d", 0.2882, 0.25, 0.125]], "relaxed_in": "r²SCAN", "starting_structure": "one between the relaxed AgAlS2 and AgAlSe2, both begun in the structure of AgAlS2, which is a measured one from the Crystallography Open Database"}, "ground_state": {"method": "r²SCAN", "program": "dft", "energy_above_hull_meV_per_atom": 2}, "notes_on_the_results": {"notes": ["The structure is the supercell's average, in AgAlS2's symmetry, and the atoms lie up to 0.23 Å from its sites. A learned potential took the relaxation's first steps, and DFT finished it."]}, "run_times": {"this_property": ["r²SCAN single point, 6 runs (8 atoms): from 5 s (245 k-points) to 20 s (96 k-points) on 4 vCPUs (AMD EPYC), summing to 72 s.", "r²SCAN relaxation, 2 runs (8 atoms, 75 k-points, 4 steps): 5 to 14 s each on 4 vCPUs (AMD EPYC).", "r²SCAN relaxation (96 atoms, 2×2×2 k-mesh, 4 steps): 2.0 min on 16 vCPUs (AMD EPYC).", "r²SCAN single point with band energies, 6 runs (8 atoms): from 5 s (75 k-points, bands at 39 k-points) to 16 s (75 k-points, bands at 49 k-points) on 4 vCPUs (AMD EPYC), summing to 51 s.", "r²SCAN single point with band energies (96 atoms, 1 k-point, bands at 9 k-points): 1.9 min on 16 vCPUs (AMD EPYC).", "The learned potential PET-MAD, first guess at the structure, which DFT may not use (8 atoms): 10 s on 4 vCPUs (AMD EPYC).", "The learned potential PET-MAD, relaxations of the shaken end members, with the choice of their supercell (96 atoms): 66 s on 4 vCPUs (AMD EPYC).", "HSE06 single point with band energies, 4 runs (8 atoms, bands at 4 k-points): from 19 s to 34 s (both of those: 12 k-points) on 16 vCPUs (AMD EPYC), summing to 1.9 min.", "icet and the learned potential PET-MAD, search for a special quasirandom structure, and its relaxation to start DFT from (96 atoms): 39 s on 4 vCPUs (Intel Xeon).", "r²SCAN+SOC single point with band energies, 2 runs (8 atoms, 12 k-points, bands at 4 k-points): 16 to 26 s each on 4 vCPUs (AMD EPYC).", "HSE06 single point with unfolded bands (96 atoms, 1 k-point, bands at 3 k-points): 49 min on 32 vCPUs (AMD EPYC).", "Together these used 28 vCPU-hours.", "Its runs, timed or not, include those on its pure end members."]}}